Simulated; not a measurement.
{"formula": "Mn2PaTaO8", "space_group": "Imm2", "property": "effective masses", "method": {"name": "r²SCAN+U without spin–orbit coupling or phonons, as the bare bands' conductivity masses, averaged over each edge's carriers at 300 K", "program": "The DFT code and BoltzTraP2 26.3.1", "known_error": "We have no test on magnets or on f bands, whose masses depend strongly on the functional and the U."}, "notes": ["A carrier's mass is the harmonic mean over directions.", "The distance to the next band is the least at one k-point, among the states within 0.1 eV of the edge.", "A density-of-states mass is that of one band with both spins which would hold as many carriers.", "The moments are held in their order, which a real crystal may have lost at 300 K. Another order, even of nearly the same energy, can halve or double a heavy mass.", "Values are capped at 50 mₑ. A heavier mass is only rough, and the interpolation's noise can make it far too light.", "These masses can depend strongly on the U, and with the same U two codes differed by a quarter in one of our tests. Real carriers in such a crystal may hop as small polarons, which are left out.", "In reality an actinide's 5f bands are much changed by spin–orbit coupling and by correlation, which are left out, so the figures for any edge that is made of them are only a rough guide.", "Coordinates of k are in the reciprocal axes of the conventional cell.", "The remaining notes are on the crystal's structure and ground state.", "Few compounds of Pa have been made, so a missing competing phase is likelier than usual.", "In our tests on oxides, the gap in r²SCAN with a U missed measured ones by 0.5 eV on average, and was about as often too wide as too narrow.", "r²SCAN+U can choose the wrong magnetic order, or give one to a crystal that really has none.", "With a U, an order of the d orbitals can distort a crystal far more than it really does."], "caution": "Some of these results are doubtful; see the notes after them.", "structure": {"cell": {"a": 6.594, "b": 6.705, "c": 6.707}, "sites": [["Mn", "2a", 0, 0, 0], ["Mn", "2b", 0, 0.5, 0.254], ["Pa", "2a", 0, 0, 0.5026], ["Ta", "2b", 0, 0.5, 0.7447], ["O", "4c", 0.1961, 0, 0.1918], ["O", "4c", 0.3202, 0, 0.5258], ["O", "4d", 0, 0.2037, 0.8], ["O", "4d", 0, 0.3265, 0.4626]], "relaxed_in": "r²SCAN+U (U = 1.7 eV on Mn)", "starting_structure": "a calculated one from the Alexandria database"}, "values": {"electron_mass_mₑ": 1.9, "electron_masses_by_direction_mₑ": {"along a": 0.68, "along b": 9.4, "along c": "over 50"}, "electron_density_of_states_mass_mₑ": 5.5, "effective_density_of_conduction_states_at_300_K_per_cm3": 3.2e+20, "conduction_bottom_at": "near k = (0.5, 0.5, 0.25)", "distance_to_the_next_conduction_band_of_its_spin_eV": 0.19, "distance_to_the_conduction_bottom_of_the_other_spin_eV": 1.67, "hole_mass_mₑ": 1.2, "hole_masses_by_direction_mₑ": {"along b": 0.62, "along c": 1.4, "along a": 5.5}, "hole_density_of_states_mass_mₑ": 0.98, "effective_density_of_valence_states_at_300_K_per_cm3": 2.4e+19, "valence_top_at": "Γ", "distance_to_the_next_valence_band_of_its_spin_eV": 0.18, "distance_to_the_valence_top_of_the_other_spin_eV": 1.17}, "ground_state": {"method": "r²SCAN+U", "program": "dft", "energy_above_hull_meV_per_atom": 230, "magnetic_order": "ferromagnetic"}, "notes_on_the_results": {"notes": ["Electrons, whose edge lies at a point near k = (0.5, 0.5, 0.25): 0.68 mₑ along a, 9.45 along b and 53 along c, with a harmonic mean of 1.87. Their density-of-states mass, that of one band with both spins which would hold as many carriers as all their valleys do, is 5.49 mₑ. At the edge's own wavevector, the next band of its spin lies 0.30 eV higher. Among the states within 0.1 eV of the edge, that vertical distance falls to about 0.19 eV. The other spin's edge lies about 1.67 eV higher.", "HSE06 puts the conduction bottom at zone-boundary point k = (0.5, 0.5, 0.5), so the electrons' masses may differ from these.", "The gap of these bands, 0.36 eV, is well under HSE06's, 1.77, but HSE06 can overstate the gaps of such compounds, so either may be the nearer.", "The real crystal may be a metal, without these band edges.", "The remaining notes are on the crystal's structure and ground state.", "The crystal's relaxation began in space group I-4m2 with 12 atoms in the primitive cell, and didn't keep that symmetry.", "The gap depends on the magnetic order: on the k-points of the final runs in r²SCAN+U, an order with opposed spins at +1.8 meV per Mn has a gap about 0.4 eV wider than the given order's."]}, "run_times": {"this_property": ["r²SCAN+U single point with band energies, 5 runs (12 atoms, 256 k-points, spin-polarised): from 44 s (bands at 64 k-points) to 1.8 min (bands at 320 k-points) on 16 vCPUs (Intel Xeon), summing to 7.3 min.", "r²SCAN+U single point with band energies (12 atoms, 256 k-points, bands at 1 k-point, spin-polarised): 97 s on 4 vCPUs (Intel Xeon).", "BoltzTraP2, band interpolation and Boltzmann transport (12 atoms, 5 bands, 563 irreducible k-points): 10 s on 4 vCPUs (AMD EPYC).", "Together these used 2.1 vCPU-hours."]}}